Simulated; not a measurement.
{"formula": "Hg3ZnS4", "space_group": "P-43m", "property": "point defect", "of": {"defect": "S vacancy"}, "method": {"name": "r²SCAN+rVV10 supercell at one k-point, searched from several starting structures in PBEsol, corrected for its size, and set against HSE06's band edges", "program": "VASP 6.6.1, with our DFT code for the band edges and the permittivity, and pydefect 0.10.1 for the correction", "known_error": "Seven anion vacancies' levels were 0.6 eV from measured ones on average; formation energies were 0.5 eV off for Schottky and Frenkel pairs, nearly all in halides, and a like calculation of neutral oxygen vacancies was 0.8 eV off."}, "notes": ["Charges from +2 to −2 were calculated, in a supercell of 48 atoms whose images lie 10.0 Å apart. There, at one mean-value k-point, away from Γ, VASP relaxed 14 defect structures with PBEsol, and then, with r²SCAN+rVV10, the best at each charge that the defect held. A relaxation stops, often at its first step in the second functional, once it is predicted to gain under 4 meV more in the first or 8 meV in the second, and that gain is counted. One that runs out of steps may have up to 50 meV left. The size correction (after Kumagai and Oba) uses a static permittivity of 18.5, from our DFT code's perturbation theory with r²SCAN. That functional gives this crystal a direct gap of only 0.44 eV, so the permittivity is a rough one, from a coarse k-mesh that avoids the points of high symmetry."], "caution": "Some of these results are doubtful; see the notes after them.", "structure": {"cell": {"a": 5.757}, "sites": [["Hg", "3c", 0, 0.5, 0.5], ["Zn", "1a", 0, 0, 0], ["S", "4e", 0.2343, 0.2343, 0.2343]], "relaxed_in": "r²SCAN+rVV10", "starting_structure": "a calculated one from the Alexandria database"}, "values": {"host_band_gap_eV": 1.04, "stable_charges": [2, 0], "transition_levels": [{"charges": "+2/0", "above_valence_band_eV": 0.67, "below_conduction_band_eV": 0.38}], "formation_energy_with_fermi_level_at_valence_band_top_eV": {"+2": -0.31, "0": 1.03, "-1": 2.79, "-2": 4.08}, "formation_energy_with_fermi_level_in_mid_gap_eV": 0.74, "growth_for_these_energies": {"favours_the_defect": "most", "chemical_potentials_from_elements_at_0_K_eV": {"S": -0.48}, "in_equilibrium_with": ["the phases into which the crystal would decompose, in its place", "elemental Hg", "solid HgS from the Materials Project"]}, "opposite_growth": {"chemical_potentials_from_elements_at_0_K_eV": {"S": 0.0}, "in_equilibrium_with": ["the phases into which the crystal would decompose, in its place", "elemental S"], "adds_to_formation_energy_eV": 0.48}}, "ground_state": {"method": "r²SCAN+rVV10", "program": "our DFT code", "energy_above_hull_meV_per_atom": 42, "magnetic_order": "none"}, "notes_on_the_results": {"notes": ["Aligned by the mean electrostatic potential, HSE06's valence-band top lies 0.35 eV below r²SCAN+rVV10's, and its conduction-band bottom 0.30 eV above r²SCAN+rVV10's, whose gap is 0.40 eV with the supercell's settings. These values leave out spin–orbit coupling, which narrows the ground state's gap by 0.04 eV. Unless it is said below, a deep level stays put while those edges move, so its depth changes by that edge's shift.", "The level (+2/0) takes more than one electron at once (negative U), and there the charge +1 lies 0.36 eV higher by a hydrogen-like estimate.", "At a charge of +2, its nearest Zn (at first 2.34 Å away) moves about 0.6 Å outwards, and its 3 nearest Hg (at first 2.55 Å away) move about 0.55 Å outwards. At a charge of 0, its nearest Zn (at first 2.34 Å away) moves about 0.6 Å outwards, and its 3 nearest Hg (at first 2.55 Å away) move about 0.65 Å inwards.", "These energies put the crystal 42 meV per atom above its competing phases of other formulas, so it is taken as level with them, which narrows the chemical potentials' range or fixes them.", "With the Fermi level less than 0.15 eV above the valence-band top its energy is below zero, so it would form until it had pushed the Fermi level back.", "The remaining notes are on the crystal's structure and ground state.", "In r²SCAN+rVV10, a gap as narrow as this crystal's is often half the real one, or less."]}, "run_times": {"this_property": ["Our DFT code, r²SCAN single point, 2 runs (8 atoms): 4 s (54 k-points) and 6 s (256 k-points) on 4 vCPUs (AMD EPYC).", "Our DFT code, r²SCAN single point with band energies, 3 runs (8 atoms): from 5 s (128 k-points, bands at 2 k-points) to 12 s (128 k-points, bands at 48 k-points) on 4 vCPUs (AMD EPYC), summing to 25 s.", "Our DFT code, HSE06 single point with band energies (8 atoms, 5×5×5 k-mesh, bands at 2 k-points): 45 s on 16 vCPUs (AMD EPYC).", "Our DFT code, r²SCAN DFPT permittivity and Born charges with their ground state (8 atoms, 54 k-points): 1.7 min on 4 vCPUs (AMD EPYC).", "Our DFT code, r²SCAN DFPT Γ-point phonons with their ground state (8 atoms, 54 k-points): 9.4 min on 4 vCPUs (AMD EPYC).", "pydefect, finite-size charge corrections, 15 runs: 2 to 3 s each on 4 vCPUs, summing to 37 s.", "Its runs, timed or not, include those on the perfect crystal, and any on an element, but not those behind its hull of competing phases."]}}